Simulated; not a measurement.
{"formula": "Ti4NbIr5", "space_group": "P4/mmm", "property": "relaxed structure and formation energy", "method": {"name": "r²SCAN", "program": "dft", "known_error": "On alloys and other crystals with few anions or none in our tests, it missed measured formation enthalpies by 0.05 eV per atom and volumes by 1.5% on average. Its competing phases and elements may have used any of our builds. Put on one zero, their energies agreed within 0.13 meV per atom in nine of ten, but about one magnetic run in fifty ended in another state."}, "notes": ["A learned potential took the relaxation's first steps, and DFT finished it. No distortion of lower symmetry was looked for, except any that an order of spins or orbitals brings, so the crystal may be unstable against one.", "The values with spin–orbit coupling rest on a further run, with no atom moved. All the others leave it out.", "The hull is built from a list of measured and predicted phases of these elements, in the same method. Most of those were relaxed by a learned potential and then loosely by DFT, which in a few left the potential's cell as it was.", "In our tests the cohesive energies of 22 transition metals missed by 0.4 eV per atom on average, and a compound carries its elements' errors in proportion.", "The states at the Fermi level are averaged over about 0.1 eV.", "A label such as Ti1 counts that element's sites, in the structure's order.", "The formation energy is relative to ω-Ti (lower in r²SCAN than its usual form), bcc Nb and fcc Ir.", "Our list of phases has no other structure of this formula, so none was compared."], "values": {"formation_energy_eV_per_atom": -0.875, "energy_above_hull_meV_per_atom": 37, "cohesive_energy_eV_per_atom": 6.95, "band_gap_eV": 0.0, "states_at_fermi_level_per_eV_per_atom": 0.7, "unenhanced_sommerfeld_coefficient_mJ_per_K2_per_mol_of_atoms": 1.64, "density_g_per_cm3": 13.73, "volume_Å3_per_atom": 15.07, "magnetic_order": "none", "formation_energy_with_spin_orbit_eV_per_atom": -0.869, "band_gap_with_spin_orbit_eV": 0.0, "states_at_fermi_level_with_spin_orbit_per_eV_per_atom": 0.7, "dimensions_of_bonding": 3, "is_polar": false, "nearest_neighbours_Å": {"Ti–Ir": 2.63, "Nb–Ir": 2.86}, "neighbours": {"Ti1": "8 Ir (4 at 2.63 and 4 at 2.67 Å) and 4 Ti at 2.92 Å [cuboctahedron]", "Ti2": "8 Ir (4 at 2.71 and 4 at 2.73 Å) and 4 Ti at 2.92 Å [cuboctahedron]", "Nb": "8 Ir at 2.86 Å and 4 Nb at 2.92 Å [cuboctahedron]", "Ir1": "8 Ti at 2.71 Å and 4 Ir at 2.92 Å [cuboctahedron]", "Ir2": "4 Ti at 2.63 Å, 4 Nb at 2.86 Å and 4 Ir at 2.92 Å", "Ir3": "8 Ti (4 at 2.67 and 4 at 2.73 Å) and 4 Ir at 2.92 Å"}, "shortest_distances_of_other_pairs_Å": {"Ti–Nb": 3.61}, "lowest_mixture_of_other_formulas": [{"formula": "Ti5NbIr6", "space_group": "Immm", "share_of_atoms": 0.96, "formation_energy_eV_per_atom": -0.925, "structure_is_from": "Alexandria"}, {"formula": "NbIr", "space_group": "Cmcm", "share_of_atoms": 0.04, "formation_energy_eV_per_atom": -0.59}], "energy_above_that_mixture_meV_per_atom": 37}, "structure": {"cell": {"a": 2.921, "c": 17.664}, "sites": [["Ti", "2g", 0, 0, 0.2044], ["Ti", "2g", 0, 0, 0.4009], ["Nb", "1a", 0, 0, 0], ["Ir", "1d", 0.5, 0.5, 0.5], ["Ir", "2h", 0.5, 0.5, 0.1122], ["Ir", "2h", 0.5, 0.5, 0.3001]], "relaxed_in": "r²SCAN", "before_relaxation": {"source": "a calculated one from the Alexandria database", "space_group": "P4/mmm", "cell": {"a": 2.923, "c": 17.906}, "sites": [["Ti", "2g", 0, 0, 0.2044], ["Ti", "2g", 0, 0, 0.401], ["Nb", "1a", 0, 0, 0], ["Ir", "1d", 0.5, 0.5, 0.5], ["Ir", "2h", 0.5, 0.5, 0.1118], ["Ir", "2h", 0.5, 0.5, 0.3015]]}}, "notes_on_the_results": {"notes": ["No lower state came from starting with parallel or opposed spins."]}, "run_times": {"relaxation_and_ground_state": ["The learned potential PET-MAD, first guess at the structure, which DFT may not use (10 atoms): 11 s on 4 vCPUs (AMD EPYC).", "r²SCAN single point, 10 runs: from 10 s (10 atoms, 200 k-points, light settings) to 36 s (20 atoms, 100 k-points, spin-polarised, light settings) on 4 vCPUs (AMD EPYC), summing to 3.4 min.", "r²SCAN single point, 2 runs (20 atoms, 144 k-points, spin-polarised, light settings): 31 to 36 s each on 16 vCPUs (AMD EPYC).", "r²SCAN relaxation, 2 runs (10 atoms): 11 s (324 k-points, 6 steps) and 12 s (576 k-points, 5 steps) on 16 vCPUs (AMD EPYC).", "r²SCAN single point with band energies (10 atoms, 392 k-points, bands at 169 k-points): 14 s on 16 vCPUs (AMD EPYC).", "r²SCAN single point with density of states (10 atoms, 162 k-points, 1,296-point k-mesh for the density of states): 23 s on 4 vCPUs (AMD EPYC).", "r²SCAN+SOC single point with density of states (10 atoms, 162 k-points, 1,296-point k-mesh for the density of states): 21 s on 16 vCPUs (AMD EPYC).", "Together these used 49 vCPU-minutes."]}}